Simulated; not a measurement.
{"formula": "CmBO3", "space_group": "Pnma", "property": "band gap", "method": {"name": "HSE06, without phonons or spin–orbit coupling, but for the values that name the coupling", "program": "dft", "known_error": "We have no test on such magnets, and in our tests on four magnetic dioxides of actinides HSE06 missed the measured gap by 0.3 eV on average."}, "notes": ["That is with the moments along c, and is only an estimate, since a magnet's band edges may be other states in the two methods.", "Coordinates of k are in the reciprocal axes of the conventional cell.", "The remaining notes are on the crystal's structure and ground state.", "Nearly all the compounds of Cm from which the hull is built are copies of like elements' compounds, so a missing competing phase is likelier than usual.", "r²SCAN can choose the wrong magnetic order, or give one to a crystal that really has none."], "caution": "The crystal's structure or ground state is in some doubt; see the notes after the results.", "values": {"band_gap_eV": 5.74, "gap_type": "indirect", "valence_top_at": "zone-boundary point k = (0.5, 0, 0)", "conduction_bottom_at": "Γ", "least_direct_gap_eV": 5.83, "least_direct_gap_at": "Γ", "band_gap_with_spin_orbit_eV": 5.42}, "structure": {"cell": {"a": 5.714, "b": 5.046, "c": 8.06}, "sites": [["Cm", "4c", 0.2422, 0.25, 0.0856], ["B", "4c", 0.0816, 0.25, 0.7373], ["O", "4c", 0.0971, 0.25, 0.5684], ["O", "8d", 0.0865, 0.0157, 0.8237]], "relaxed_in": "r²SCAN", "starting_structure": "a guess, made by putting other elements into another crystal's structure, with its cell estimated from like compounds, by learned potentials and a fit to DFT's volumes"}, "ground_state": {"method": "r²SCAN", "program": "dft", "energy_above_hull_meV_per_atom": 7, "band_gap_eV": 3.71, "band_gap_with_spin_orbit_eV": 3.39, "magnetic_order": "antiferromagnetic"}, "notes_on_the_results": {"notes": ["The gap with spin–orbit coupling is HSE06's, less the 0.32 eV that the coupling takes from the gap in r²SCAN on this structure.", "The remaining notes are on the crystal's structure and ground state.", "The crystal lies 7 meV per atom above another structure of this formula, one built by analogy with a form of GdBO₃, in space group C2/c.", "In rougher runs, whose k-points may differ, another magnetic order lies only 1.0 meV per Cm above the one that is given, and has a gap in r²SCAN that is about 0.4 eV wider."]}, "run_times": {"this_property": ["HSE06 single point with band energies (20 atoms, 24 k-points, bands at 5 k-points, spin-polarised): 2.5 min on 16 vCPUs (AMD EPYC)."]}}